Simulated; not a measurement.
{"formula": "Ag2HgGeSeS3", "space_group": "Cm", "property": "point defect", "of": {"defect": "Se vacancy"}, "method": {"name": "HSE06 supercell at one k-point, with the atoms held where r²SCAN left them after a search in PBEsol, and corrected for its size", "program": "VASP 6.6.1, with our DFT code for the band gap and the permittivities, and pydefect 0.10.1 for the correction", "known_error": "Seven anion vacancies' levels were 0.5 eV from measured ones on average."}, "notes": ["VASP then ran HSE06 on three of the defect's structures and on the perfect cell, with the atoms held. Those are the states that were stable in r²SCAN or might become so, and the hybrid hasn't tested any other charge. The valence-band top is the perfect cell's highest level, moved by r²SCAN's step from its k-point to the true top, and the gap of 1.0 eV is HSE06's by our DFT code. These values leave out spin–orbit coupling, which hardly changes the ground state's gap.", "The remaining notes are on the crystal's structure and ground state.", "r²SCAN puts Cu's and Ag's filled d levels too high, so such a compound's gap is typically 0.6 to 1.1 eV too narrow, and can close."], "caution": "Some of these results are doubtful; see the notes after them.", "values": {"host_band_gap_eV": 1.04, "stable_charges": [2, 0], "further_charges_may_be_stable": true, "transition_levels": [{"charges": "+2/0", "above_valence_band_eV": 0.58, "below_conduction_band_eV": 0.47}]}, "structure": {"cell": {"a": 8.126, "b": 7.978, "c": 7.123, "beta": 124.17}, "sites": [["Ag", "4b", 0, 0.2253, 0], ["Hg", "2a", 0.4688, 0, 0.4895], ["Ge", "2a", 0.9711, 0, 0.4808], ["Se", "2a", 0.3238, 0, 0.7404], ["S", "2a", 0.8569, 0, 0.7018], ["S", "4b", 0.369, 0.2762, 0.2513]], "relaxed_in": "r²SCAN", "starting_structure": "a calculated one from the Open Quantum Materials Database"}, "ground_state": {"method": "r²SCAN", "program": "our DFT code", "energy_above_hull_meV_per_atom": 14, "magnetic_order": "none"}, "notes_on_the_results": {"notes": ["Charges from +2 to 0 were calculated, in a supercell of 48 atoms whose images lie 10.8 Å apart. There, at one mean-value k-point, away from Γ, VASP relaxed seven defect structures with PBEsol, and then, with r²SCAN, the best at each charge that the defect held. A relaxation stops, often at its first step in the second functional, once it is predicted to gain under 4 meV more in the first or 8 meV in the second, and that gain is counted. One that runs out of steps may have up to 50 meV left. The size correction (after Kumagai and Oba) uses a static permittivity taken as 10.5 to 16.1 by axis. In our DFT code's perturbation theory with r²SCAN a polar vibration is too near zero in frequency to fix the permittivity, and that vibration is taken as real and very soft. That functional gives this crystal a direct gap of only 0.43 eV, so the permittivity is a rough one, from a coarse k-mesh that avoids the points of high symmetry.", "As the Fermi level rises through the gap, the defect's charge goes from +2 to 0. (+2/0) lies 0.58 eV above the valence-band top and 0.47 eV below the conduction-band bottom. It takes more than one electron at once (negative U), and there the charge +1 lies 0.40 eV higher. No negative state was found to be stable in the gap.", "Counting from the valence-band top, the study from r²SCAN's energies, in the same gap, has (+2/0) at 0.50 eV.", "At a charge of +2, its nearest Ge (at first 2.38 Å away) moves about 0.65 Å outwards, its nearest Hg (at first 2.64 Å away) moves about 0.85 Å outwards, and its 2 nearest Ag (at first 2.70 Å away) move about 0.5 Å outwards. At a charge of 0, its nearest Ge (at first 2.38 Å away) moves about 0.45 Å inwards, its nearest Hg (at first 2.64 Å away) moves about 0.75 Å outwards, and its 2 nearest Ag (at first 2.70 Å away) move about 0.5 Å outwards.", "No run was made at a negative charge, since the search stops where PBEsol shows no level of the defect's own for more electrons, so such a state isn't ruled out. Not every starting structure settled in the search for a distortion that traps an electron at a charge of +2, so a lower state at a charge of +1 may have been missed."]}, "run_times": {"this_property": ["Our DFT code, r²SCAN single point (8 atoms, 60 k-points): 11 s on 4 vCPUs (AMD EPYC).", "Our DFT code, HSE06 single point with band energies (8 atoms, 75 k-points, bands at 2 k-points): 56 s on 16 vCPUs (AMD EPYC).", "Our DFT code, r²SCAN single point with band energies (8 atoms, 100 k-points, bands at 4 k-points): 14 s on 4 vCPUs (AMD EPYC).", "Our DFT code, r²SCAN DFPT permittivity and Born charges with their ground state (8 atoms, 45 k-points): 1.9 min on 16 vCPUs (AMD EPYC).", "Our DFT code, r²SCAN DFPT Γ-point phonons with their ground state (8 atoms, 45 k-points): 11 min on 16 vCPUs (AMD EPYC).", "pydefect, finite-size charge corrections, 9 runs: 2 to 3 s each on 4 vCPUs, summing to 22 s.", "Its runs, timed or not, include those on the perfect crystal, and the semilocal search for the defect's structures."]}}